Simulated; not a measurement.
{"formula": "BiZn2ScO6", "space_group": "R3", "property": "piezoelectric response", "method": {"name": "r²SCAN, from the Berry phases and stresses of strained cells, the Born charges and the vibrations at Γ, at 0 K", "program": "dft", "known_error": "In our tests of r²SCAN on three crystals like wurtzite, d₃₃ was 2 to 20% from the measured one, and a soft crystal's coefficients, or those whose electrons' and atoms' parts largely cancel, can be much further off."}, "notes": ["The coefficients are the independent ones of one domain, in Voigt's notation, with x along a and y in the plane of a and b. e is for a held strain, and d for a free crystal. Both change sign in the inverted crystal.", "The values leave out spin–orbit coupling.", "The remaining notes are on the crystal's structure and ground state.", "The gap of an oxide of Zn, Cd, In or tetravalent Sn in r²SCAN is often half the real one."], "structure": {"cell": {"a": 5.319, "c": 14.277}, "sites": [["Bi", "3a", 0, 0, 0], ["Zn", "3a", 0, 0, 0.2152], ["Zn", "3a", 0, 0, 0.7145], ["Sc", "3a", 0, 0, 0.497], ["O", "9b", 0.0047, 0.3064, 0.5977], ["O", "9b", 0.0034, 0.6976, 0.0974]], "relaxed_in": "r²SCAN", "starting_structure": "a calculated one from the Alexandria database"}, "values": {"largest_longitudinal_e_C_per_m2": 1.16, "largest_longitudinal_d_pC_per_N": 4.9, "largest_shear_d_pC_per_N": 8.2, "size_of_hydrostatic_d_pC_per_N": 6.6, "largest_longitudinal_g_mV_m_per_N": 27.0, "largest_thickness_coupling_k2_percent": 2.8, "largest_shear_thickness_coupling_k2_percent": 2.7, "largest_clamped_film_e31f_C_per_m2": 0.82, "largest_harvesting_figure_GPa": 2.9, "e_C_per_m2": {"e11": -0.11, "e14": -0.13, "e15": 0.51, "e22": -0.07, "e31": 1.24, "e33": 0.89}, "d_pC_per_N": {"d11": -0.9, "d14": -1.9, "d15": 7.9, "d22": -0.5, "d31": 2.6, "d33": 1.4}, "elastic_constants_GPa": {"C11": 283, "C12": 139, "C13": 111, "C33": 233, "C44": 64.7, "C14": -1.0, "C15": 3.0}}, "ground_state": {"method": "r²SCAN", "program": "dft", "energy_above_hull_meV_per_atom": 32, "magnetic_order": "none"}, "notes_on_the_results": {"notes": ["The longitudinal e is largest in size along (x, y, z) = (0.50, 0.50, 0.71), at +1.16 C/m². Of that, −0.03 comes from the electrons with the atoms held, and +1.19 from the atoms' shifts.", "A plate's most nearly longitudinal thickness vibration has a coupling k² of up to 2.8%, with the plate's normal along (x, y, z) = (0.47, 0.55, 0.69). Along it, the static permittivity with the cell held is 21.6, and the stiffness against stretching is 247 GPa. A shear thickness vibration's k² is up to 2.7%, with the normal along (x, y, z) = (0.22, 0.98, 0.00). Its motion is along (x, y, z) = (0.35, −0.08, 0.93), with an e of 0.52 C/m² in size and a stiffness at zero field of 63.6 GPa. The static permittivity along that normal is 17.2.", "In a film that its substrate holds in the plane, the transverse coefficient e₃₁,f, which is the charge on its faces for a stretch in the plane, is up to 0.82 C/m² in size, with the film's normal along (x, y, z) = (0.07, 0.00, 1.00). With that normal, e₃₁,f is +0.82 C/m² for a stretch along (x, y, z) = (0.20, 0.98, −0.01), against +0.79 for one across that. Of the +0.82, +0.12 comes from the electrons with the atoms held, and +0.70 from the atoms' shifts, to which the vibration at 131 cm⁻¹ (72% Zn and 17% O, by kinetic energy) gives +1.07. The harvesting figure e₃₁,f²/ε is up to 2.9 GPa, with the normal along (x, y, z) = (0.07, 0.00, 1.00), where the film's relative permittivity is 26.8.", "In size, the largest longitudinal d is 4.9 pC/N, along (x, y, z) = (0.52, 0.63, 0.57). The largest voltage coefficient g of a plate with electrodes on its faces, which is d over the free crystal's permittivity, both along its normal, is 27.0 mV m/N, along (x, y, z) = (0.55, 0.67, 0.50). The largest shear coefficient of any cut is 8.2 pC/N in size, with the field along (x, y, z) = (0.16, 0.99, 0.00), and the shear in a plane that contains the field. The hydrostatic coefficient, which is the polarisation that an equal pressure on all sides gives, is 6.6 pC/N in size. For a field along the polar axis, in whichever sense gives the larger result, the least of the three principal strain coefficients is 1.4 pC/N, so the crystal swells in every direction."]}, "run_times": {"this_property": ["r²SCAN DFPT Γ-point phonons, permittivity and Born charges with their ground state (10 atoms, 5×5×5 k-mesh, further k-points of its own for the field's response): 38 s on 16 vCPUs (Intel Xeon).", "r²SCAN single point with Berry-phase polarisation (10 atoms, 7×7×7 k-mesh): 19 s on 4 vCPUs (Intel Xeon).", "r²SCAN single point with Berry-phase polarisation, 4 runs (10 atoms, 7×7×7 k-mesh): 11 to 18 s each on 16 vCPUs (Intel Xeon), summing to 55 s.", "Together these used 26 vCPU-minutes."]}}